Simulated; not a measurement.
{"series": "Core levels after adsorption of ZrCl4 on β-Si₃N₄(0001)", "what_changes": "how the surface is ended", "about": "These values are gathered from the members' own records, and the series may have further members that aren't given here. A pair of members is compared in the methods that have both. The methods disagree on it if two put it in opposite orders, each by more than any stated margin, and it's otherwise too close to tell if one is within that margin. Signs are counted likewise. A percentage is null where the mean size is within the margin. Agreement between methods doesn't show that they're right.", "quantities": [{"quantity": "Zr 3d5/2 binding energy from the clean face's vacuum level, in eV", "methods_and_checks": ["Plane-wave PAW DFT in VASP 6.6.1, as the difference of total energies with and without a core hole, corrected on a surface for the hole's periodic images. Each functional takes the same structure, which r²SCAN+rVV10 in our DFT code relaxed, mostly from a learned potential's proposal. Each element's binding energies are tied to one measured line, so the functionals' agreement on their size shows little, and it's their changes between members that test them. The runs have a frozen core, and on our test molecules r²SCAN's 2p shifts of Al, Si, P and S were on average 6 to 7% larger than all-electron PySCF's, by up to 0.6 eV, and some metals' were off by as large a share or more. A small shift whose initial- and final-state parts nearly cancel can be off by a larger one. A member with unlike atoms of an element gives the sort that its note names. Unless the quantity names an element, that atom can be of another element from one member to the next, as the one that binds comes first. Outside metals each face has its own zero, its vacuum level, so a change of binding energy between faces includes that of their potentials, and spectra wouldn't show it as it stands. Members can differ in their site and coverage, and their own records have the known errors."], "members": [{"member": "bare β-Si₃N₄(0001)", "note": "3d5/2 of Zr in ZrCl4, bonded to 4 Cl, and to 3 N of the surface; its own record has a doubt; its sort is unchecked against measurements. Its energy was slow to settle, probably as electrons drifted into a level that the hole pulls down, so every functional's value may include some or all of that transfer.", "r²SCAN": 187.57, "HSE06": 187.62, "PBEsol": 187.17}, {"member": "β-Si₃N₄(0001) with 6.0 F and 6.0 NH per nm²", "note": "3d5/2 of Zr in ZrCl4, bonded to 4 Cl, and to F of the surface; its own record has a doubt; its sort is unchecked against measurements. Its energy was slow to settle, probably as electrons drifted into a level that the hole pulls down, so every functional's value may include some or all of that transfer. Its values, but for PBEsol's, are from a second start, which stops sooner, with less transfer of electrons, and where a transfer is real the first may be the better.", "PBEsol": 187.79}, {"member": "β-Si₃N₄(0001) with 6.0 NH₂ and 6.0 NH per nm²", "note": "3d5/2 of Zr in ZrCl4, bonded to 4 Cl, and to N of the surface; its sort is unchecked against measurements", "r²SCAN": 185.45, "HSE06": 185.45, "PBEsol": 185.06}, {"member": "β-Si₃N₄(0001) with 6.0 OH and 6.0 NH per nm²", "note": "3d5/2 of Zr in ZrCl4, bonded to 4 Cl, and to O of the surface; its sort is unchecked against measurements", "r²SCAN": 188.06, "HSE06": 188.09, "PBEsol": 187.65}]}, {"quantity": "shift from free ZrCl4's Zr bonded to 4 Cl, in eV", "methods_and_checks": ["Plane-wave PAW DFT in VASP 6.6.1, as the difference of total energies with and without a core hole, corrected on a surface for the hole's periodic images. Each functional takes the same structure, which r²SCAN+rVV10 in our DFT code relaxed, mostly from a learned potential's proposal. Each element's binding energies are tied to one measured line, so the functionals' agreement on their size shows little, and it's their changes between members that test them. The runs have a frozen core, and on our test molecules r²SCAN's 2p shifts of Al, Si, P and S were on average 6 to 7% larger than all-electron PySCF's, by up to 0.6 eV, and some metals' were off by as large a share or more. A small shift whose initial- and final-state parts nearly cancel can be off by a larger one. A member with unlike atoms of an element gives the sort that its note names. Unless the quantity names an element, that atom can be of another element from one member to the next, as the one that binds comes first. Outside metals each face has its own zero, its vacuum level, so a change of binding energy between faces includes that of their potentials, and spectra wouldn't show it as it stands. Members can differ in their site and coverage, and their own records have the known errors."], "members": [{"member": "bare β-Si₃N₄(0001)", "note": "3d5/2 of Zr in ZrCl4, bonded to 4 Cl, and to 3 N of the surface; counted from free ZrCl4's Zr bonded to 4 Cl; its own record has a doubt; its sort is unchecked against measurements. Its energy was slow to settle, probably as electrons drifted into a level that the hole pulls down, so every functional's value may include some or all of that transfer.", "r²SCAN": -1.78, "HSE06": -1.73, "PBEsol": -1.79}, {"member": "β-Si₃N₄(0001) with 6.0 F and 6.0 NH per nm²", "note": "3d5/2 of Zr in ZrCl4, bonded to 4 Cl, and to F of the surface; counted from free ZrCl4's Zr bonded to 4 Cl; its own record has a doubt; its sort is unchecked against measurements. Its energy was slow to settle, probably as electrons drifted into a level that the hole pulls down, so every functional's value may include some or all of that transfer. Its values, but for PBEsol's, are from a second start, which stops sooner, with less transfer of electrons, and where a transfer is real the first may be the better.", "PBEsol": -1.16}, {"member": "β-Si₃N₄(0001) with 6.0 NH₂ and 6.0 NH per nm²", "note": "3d5/2 of Zr in ZrCl4, bonded to 4 Cl, and to N of the surface; counted from free ZrCl4's Zr bonded to 4 Cl; its sort is unchecked against measurements", "r²SCAN": -3.9, "HSE06": -3.9, "PBEsol": -3.89}, {"member": "β-Si₃N₄(0001) with 6.0 OH and 6.0 NH per nm²", "note": "3d5/2 of Zr in ZrCl4, bonded to 4 Cl, and to O of the surface; counted from free ZrCl4's Zr bonded to 4 Cl; its sort is unchecked against measurements", "r²SCAN": -1.29, "HSE06": -1.26, "PBEsol": -1.3}]}, {"quantity": "Cl 2p3/2 binding energy from the clean face's vacuum level, in eV", "methods_and_checks": ["Plane-wave PAW DFT in VASP 6.6.1, as the difference of total energies with and without a core hole, corrected on a surface for the hole's periodic images. Each functional takes the same structure, which r²SCAN+rVV10 in our DFT code relaxed, mostly from a learned potential's proposal. Each element's binding energies are tied to one measured line, so the functionals' agreement on their size shows little, and it's their changes between members that test them. The runs have a frozen core, and on our test molecules r²SCAN's 2p shifts of Al, Si, P and S were on average 6 to 7% larger than all-electron PySCF's, by up to 0.6 eV, and some metals' were off by as large a share or more. A small shift whose initial- and final-state parts nearly cancel can be off by a larger one. A member with unlike atoms of an element gives the sort that its note names. Unless the quantity names an element, that atom can be of another element from one member to the next, as the one that binds comes first. Outside metals each face has its own zero, its vacuum level, so a change of binding energy between faces includes that of their potentials, and spectra wouldn't show it as it stands. Members can differ in their site and coverage, and their own records have the known errors."], "members": [{"member": "bare β-Si₃N₄(0001)", "note": "2p3/2 of Cl in ZrCl4, bonded to Zr, and to Si of the surface; its sort is unchecked against measurements", "r²SCAN": 205.36, "HSE06": 205.37, "PBEsol": 205.37}, {"member": "β-Si₃N₄(0001) with 6.0 F and 6.0 NH per nm²", "note": "2p3/2 of Cl in ZrCl4, bonded to Zr; its sort is unchecked against measurements", "r²SCAN": 204.62, "HSE06": 204.63, "PBEsol": 204.61}, {"member": "β-Si₃N₄(0001) with 6.0 NH₂ and 6.0 NH per nm²", "note": "2p3/2 of Cl in ZrCl4, bonded to Zr; its sort is unchecked against measurements", "r²SCAN": 202.05, "HSE06": 202.05, "PBEsol": 202.1}, {"member": "β-Si₃N₄(0001) with 6.0 OH and 6.0 NH per nm²", "note": "2p3/2 of Cl in ZrCl4, bonded to Zr; its sort is unchecked against measurements", "r²SCAN": 204.31, "HSE06": 204.31, "PBEsol": 204.36}], "agreement": {"margin": 0.1, "all methods": {"on_each_member's_sign": {"agree": 4, "disagree": 0}, "on_each_pair's_order": {"agree": 6, "disagree": 0}}, "HSE06 against r²SCAN": {"on_each_member's_sign": {"agree": 4, "disagree": 0}, "on_each_pair's_order": {"agree": 6, "disagree": 0}, "mean_difference": 0.005, "mean_absolute_difference_as_percent_of_the_mean_size": 0.0, "mean_absolute_difference_in_changes_between_members_as_percent_of_their_mean_size": 0.4}, "PBEsol against r²SCAN": {"on_each_member's_sign": {"agree": 4, "disagree": 0}, "on_each_pair's_order": {"agree": 6, "disagree": 0}, "mean_difference": 0.025, "mean_absolute_difference_as_percent_of_the_mean_size": 0.0, "mean_absolute_difference_in_changes_between_members_as_percent_of_their_mean_size": 2.1}}}, {"quantity": "shift from free ZrCl4's Cl bonded to Zr, in eV", "methods_and_checks": ["Plane-wave PAW DFT in VASP 6.6.1, as the difference of total energies with and without a core hole, corrected on a surface for the hole's periodic images. Each functional takes the same structure, which r²SCAN+rVV10 in our DFT code relaxed, mostly from a learned potential's proposal. Each element's binding energies are tied to one measured line, so the functionals' agreement on their size shows little, and it's their changes between members that test them. The runs have a frozen core, and on our test molecules r²SCAN's 2p shifts of Al, Si, P and S were on average 6 to 7% larger than all-electron PySCF's, by up to 0.6 eV, and some metals' were off by as large a share or more. A small shift whose initial- and final-state parts nearly cancel can be off by a larger one. A member with unlike atoms of an element gives the sort that its note names. Unless the quantity names an element, that atom can be of another element from one member to the next, as the one that binds comes first. Outside metals each face has its own zero, its vacuum level, so a change of binding energy between faces includes that of their potentials, and spectra wouldn't show it as it stands. Members can differ in their site and coverage, and their own records have the known errors."], "members": [{"member": "bare β-Si₃N₄(0001)", "note": "2p3/2 of Cl in ZrCl4, bonded to Zr, and to Si of the surface; counted from free ZrCl4's Cl bonded to Zr; its sort is unchecked against measurements", "r²SCAN": -0.63, "HSE06": -0.65, "PBEsol": -0.64}, {"member": "β-Si₃N₄(0001) with 6.0 F and 6.0 NH per nm²", "note": "2p3/2 of Cl in ZrCl4, bonded to Zr; counted from free ZrCl4's Cl bonded to Zr; its sort is unchecked against measurements", "r²SCAN": -1.38, "HSE06": -1.4, "PBEsol": -1.4}, {"member": "β-Si₃N₄(0001) with 6.0 NH₂ and 6.0 NH per nm²", "note": "2p3/2 of Cl in ZrCl4, bonded to Zr; counted from free ZrCl4's Cl bonded to Zr; its sort is unchecked against measurements", "r²SCAN": -3.95, "HSE06": -3.97, "PBEsol": -3.91}, {"member": "β-Si₃N₄(0001) with 6.0 OH and 6.0 NH per nm²", "note": "2p3/2 of Cl in ZrCl4, bonded to Zr; counted from free ZrCl4's Cl bonded to Zr; its sort is unchecked against measurements", "r²SCAN": -1.68, "HSE06": -1.71, "PBEsol": -1.65}], "agreement": {"margin": 0.1, "all methods": {"on_each_member's_sign": {"agree": 4, "disagree": 0}, "on_each_pair's_order": {"agree": 6, "disagree": 0}}, "HSE06 against r²SCAN": {"on_each_member's_sign": {"agree": 4, "disagree": 0}, "on_each_pair's_order": {"agree": 6, "disagree": 0}, "mean_difference": -0.0225, "mean_absolute_difference_as_percent_of_the_mean_size": 1.2, "mean_absolute_difference_in_changes_between_members_as_percent_of_their_mean_size": 0.3}, "PBEsol against r²SCAN": {"on_each_member's_sign": {"agree": 4, "disagree": 0}, "on_each_pair's_order": {"agree": 6, "disagree": 0}, "mean_difference": 0.01, "mean_absolute_difference_as_percent_of_the_mean_size": 1.3, "mean_absolute_difference_in_changes_between_members_as_percent_of_their_mean_size": 2.1}}}, {"quantity": "shift from the substrate's own line, of a surface atom that the species has changed, in eV", "methods_and_checks": ["Plane-wave PAW DFT in VASP 6.6.1, as the difference of total energies with and without a core hole, corrected on a surface for the hole's periodic images. Each functional takes the same structure, which r²SCAN+rVV10 in our DFT code relaxed, mostly from a learned potential's proposal. Each element's binding energies are tied to one measured line, so the functionals' agreement on their size shows little, and it's their changes between members that test them. The runs have a frozen core, and on our test molecules r²SCAN's 2p shifts of Al, Si, P and S were on average 6 to 7% larger than all-electron PySCF's, by up to 0.6 eV, and some metals' were off by as large a share or more. A small shift whose initial- and final-state parts nearly cancel can be off by a larger one. A member with unlike atoms of an element gives the sort that its note names. Unless the quantity names an element, that atom can be of another element from one member to the next, as the one that binds comes first. Outside metals each face has its own zero, its vacuum level, so a change of binding energy between faces includes that of their potentials, and spectra wouldn't show it as it stands. Members can differ in their site and coverage, and their own records have the known errors."], "members": [{"member": "bare β-Si₃N₄(0001)", "note": "2p3/2 of surface Si bonded to 3 N, and to Cl of the species; its sort is unchecked against measurements", "r²SCAN": 0.77, "HSE06": 0.81, "PBEsol": 0.72}, {"member": "β-Si₃N₄(0001) with 6.0 NH₂ and 6.0 NH per nm²", "note": "1s of surface N bonded to H and Si, and to Zr of the species; its sort is unchecked against measurements", "r²SCAN": 0.14, "HSE06": 0.15, "PBEsol": 0.12}, {"member": "β-Si₃N₄(0001) with 6.0 OH and 6.0 NH per nm²", "note": "1s of surface N bonded to 2 H and 2 Si; its sort is unchecked against measurements", "r²SCAN": 3.02, "HSE06": 3.04, "PBEsol": 2.8}], "agreement": {"margin": 0.1, "all methods": {"on_each_member's_sign": {"agree": 3, "disagree": 0}, "on_each_pair's_order": {"agree": 3, "disagree": 0}}, "HSE06 against r²SCAN": {"on_each_member's_sign": {"agree": 3, "disagree": 0}, "on_each_pair's_order": {"agree": 3, "disagree": 0}, "mean_difference": 0.0233, "mean_absolute_difference_as_percent_of_the_mean_size": 1.8, "mean_absolute_difference_in_changes_between_members_as_percent_of_their_mean_size": 1.0}, "PBEsol against r²SCAN": {"on_each_member's_sign": {"agree": 3, "disagree": 0}, "on_each_pair's_order": {"agree": 3, "disagree": 0}, "mean_difference": -0.0967, "mean_absolute_difference_as_percent_of_the_mean_size": 7.4, "mean_absolute_difference_in_changes_between_members_as_percent_of_their_mean_size": 6.9}}}]}